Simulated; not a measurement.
{"material": "amorphous SiO₂/largely crystalline HfO₂ with an oxide layer of 75% W and 25% Y", "family": "dipole layers between amorphous silica and largely crystalline hafnia", "design": {"dopant": "Y", "codopant": "W", "share": 75}, "added_cations_1e14_per_cm2": {"W": 5.44, "Y": 1.81}, "method": "Learned potentials made this structure. NEP89 quenched the two films, and PET-MAD relaxed them, and then, with every mass set to 25 u, melted the middle of the stack at 5000 K, held it at 3200 K for 4.5 ps, cooled it to 1400 K in 9 ps and then to 100 K, and relaxed it. r²SCAN at 500 eV (PAW, Γ point, dipole correction) then relaxed it for up to 12 steps, towards 0.12 eV/Å. Atoms tagged 0 stayed where the potentials put them, and those tagged 2 moved as one body. The undoped stacks' and crystalline oxides' values were calculated beforehand in the DFT code, with the same PAW files. A threshold shift is the vacuum step of a blank, which is the same stack with a layer of HfO₂, less this stack's.", "check_against_measurements": "This method missed its check: for six elements, differences between mean shifts were 0.32 V off, where 0.25 was allowed and predicting no change gives 0.44. That supports a large change's direction, and not its size. The other quantities are unchecked. No measured shift was compared for W. Measured with Y alone, in other stacks: −0.14 V for 0.1 nm of its oxide, and −0.22 V for 0.7 nm (Zheng et al., IEEE Transactions on Electron Devices, 2022).", "limits": "There is no silicon channel, gate metal or fixed charge, and the layer was put at the interface by hand. The potentials have no explicit long-range electrostatics. PET-MAD's energies favour large dipoles more than r²SCAN's do, so it probably exaggerates differences between layers. The slab's free faces can set its gap. The melt's height is fixed by an assumed volume for each oxide, which the added thickness mostly repeats.", "note": "This is one small glass. Its step scatters from glass to glass by 0.6 to 1.2 V, depending on the layer, so only the mean of many is a prediction. A state's shares are as the DFT code divides it among the atoms, and another division would give other shares.", "zero_of_the_shifts": "The blank only adds HfO₂ to HfO₂, which should shift nothing, yet its vacuum step lies 0.26 ± 0.05 V from that of the stack with no layer, for an unknown cause. So the zero of these shifts is unsure by about that much, and those from the blank were mostly more negative than the measured ones. This layer's mean shift is negative from the blank and positive from the stack with no layer, so the calculation doesn't show which way it moves a threshold.", "threshold_shift_of_all_cells_V": {"mean": -0.235, "standard_error": 0.076, "cells": 127, "mean_from_the_stack_with_no_layer": 0.027}, "r2SCAN": {"vacuum_step_hafnia_less_silica_eV": -1.3, "slab_gap_eV": 2.806, "highest_filled_state_shares": {"O": 0.95, "Si": 0.0, "Hf": 0.03, "W": 0.01, "Y": 0.01}, "lowest_empty_state_shares": {"O": 0.38, "Si": 0.0, "Hf": 0.05, "W": 0.57, "Y": 0.0}, "threshold_shift_V": -0.193, "largest_force_left_eV_per_angstrom": 0.55, "dopants": {"W": {"effective_coordination_number": 4.38, "oxygen_bond_angstrom": 1.826, "share_of_its_oxygens_on_Si": 0.19, "share_of_its_oxygens_on_Hf": 0.46}, "Y": {"effective_coordination_number": 4.85, "oxygen_bond_angstrom": 2.237, "share_of_its_oxygens_on_Si": 0.45, "share_of_its_oxygens_on_Hf": 0.45}}, "Si_O_Si_bridges": 43, "oxygens_on_one_Si": 10, "O_O_bonds": 0}, "HSE06_on_that_structure": {"vacuum_step_hafnia_less_silica_eV": -1.414, "slab_gap_eV": 3.861}, "structure_from_the_learned_potentials": {"cell_angstrom": [10.5, 10.5, 30.0], "elements": "O Si Si O O Si Si O O Si O O Si O O O O O Si O O O O O O O O O Si O O Si O O O Si Si O O O Si O O O Si O O Si O O Si Si Si O Si O O O O Si O O Si Si Si O Si Si O O O O Hf Hf O Hf Hf O O O Hf Hf O O O O O O O O O O Hf O O O Hf Hf Hf O O O O O O Hf O Hf O O O O O O O O O Hf Hf Hf O O O Hf O O O Hf O O Hf Hf Hf O O Hf O O Hf O O Hf O Hf O O O O O W O Y W O W O O O O O O O O O O W O O O W O W Y", "tags": "10001011111010010011000010101010111011110000100001011100011010100010011012111211221212221212222112122111222112121122222121111112121121222211112211111111111111111111111111111", "positions_angstrom": [[10.223, 10.389, 9.964], [2.773, 7.508, 5.924], [5.548, 6.995, 6.729], [3.584, 1.217, 7.67], [2.671, 2.099, 9.925], [3.217, 6.475, 8.435], [0.176, 4.61, 11.575], [3.1, 3.441, 12.219], [3.95, 10.398, 10.178], [4.302, 10.039, 11.73], [8.175, 2.474, 9.236], [2.497, 7.604, 7.524], [3.351, 9.696, 13.92], [8.548, 8.969, 5.767], [0.393, 4.509, 6.503], [8.777, 2.507, 14.112], [6.854, 7.806, 7.24], [10.115, 5.268, 8.866], [3.888, 1.275, 9.276], [3.559, 8.795, 12.529], [9.142, 8.653, 8.337], [6.147, 5.694, 5.967], [2.276, 0.732, 5.537], [8.913, 0.657, 7.304], [1.283, 4.087, 10.494], [10.33, 0.14, 5.159], [4.537, 9.66, 15.109], [8.212, 4.478, 7.21], [8.807, 10.377, 10.774], [4.796, 1.503, 5.387], [9.245, 3.988, 11.19], [2.027, 4.667, 6.457], [2.403, 6.482, 9.844], [8.914, 1.011, 11.93], [5.25, 2.124, 9.615], [0.05, 9.358, 8.757], [5.407, 3.749, 9.396], [6.748, 0.903, 13.592], [3.895, 0.565, 13.007], [0.137, 6.202, 11.251], [6.69, 4.342, 6.668], [7.545, 0.778, 5.043], [4.416, 7.71, 5.772], [2.776, 3.269, 6.047], [7.902, 1.827, 12.924], [5.593, 3.934, 7.81], [2.401, 5.958, 5.489], [9.656, 5.201, 7.319], [9.346, 6.672, 6.708], [7.155, 2.807, 11.888], [8.824, 0.057, 5.772], [2.78, 3.536, 10.654], [9.14, 1.979, 15.608], [0.643, 8.042, 9.457], [1.202, 10.078, 5.864], [2.55, 5.073, 7.945], [4.798, 6.534, 8.089], [0.719, 4.27, 13.039], [4.041, 4.365, 9.995], [6.364, 1.635, 5.8], [6.719, 4.426, 10.062], [6.475, 1.238, 7.382], [7.892, 3.418, 10.561], [3.366, 1.736, 6.154], [7.773, 1.135, 8.366], [0.888, 9.844, 7.455], [0.719, 6.465, 9.763], [8.456, 7.984, 7.032], [6.737, 3.186, 5.555], [6.524, 7.687, 13.333], [7.658, 0.073, 9.621], [1.851, 8.677, 5.271], [2.776, 0.033, 19.426], [4.599, 2.043, 24.531], [6.336, 1.878, 21.215], [7.899, 3.208, 20.816], [9.669, 5.668, 19.523], [2.848, 0.895, 24.955], [9.64, 1.953, 21.066], [6.356, 9.703, 21.289], [2.845, 9.96, 23.428], [6.351, 9.959, 23.426], [9.868, 9.771, 21.113], [4.598, 3.296, 22.949], [2.789, 9.584, 21.268], [6.35, 8.586, 24.896], [9.848, 8.585, 24.907], [8.109, 8.548, 22.944], [1.686, 8.691, 19.056], [2.846, 6.147, 24.956], [3.09, 6.972, 21.024], [4.598, 0.571, 23.14], [9.846, 4.705, 23.432], [8.098, 5.824, 23.136], [6.349, 0.894, 24.954], [4.194, 1.347, 19.948], [8.056, 8.172, 20.713], [4.598, 7.294, 24.528], [4.774, 3.206, 20.77], [1.09, 8.548, 22.944], [8.1, 3.298, 22.947], [7.979, 1.621, 19.332], [6.371, 7.141, 20.899], [1.559, 7.534, 16.565], [1.097, 0.575, 23.139], [2.845, 4.707, 23.434], [4.597, 5.821, 23.141], [0.977, 3.09, 20.816], [5.69, 3.27, 18.973], [6.35, 3.336, 24.902], [0.507, 3.87, 18.978], [8.1, 0.574, 23.136], [9.866, 4.437, 21.283], [8.329, 7.081, 19.028], [1.097, 3.296, 22.952], [2.844, 8.587, 24.896], [6.348, 6.146, 24.955], [8.1, 2.041, 24.53], [6.348, 4.708, 23.431], [6.142, 0.502, 19.725], [4.599, 8.546, 22.944], [9.819, 0.527, 15.647], [2.83, 3.86, 21.087], [4.868, 9.124, 17.144], [9.842, 7.163, 21.065], [6.318, 4.436, 21.354], [5.684, 3.22, 16.042], [8.1, 7.294, 24.527], [1.893, 2.325, 17.185], [9.844, 3.334, 24.906], [6.917, 3.528, 17.475], [1.334, 7.896, 20.931], [1.095, 7.295, 24.529], [8.268, 4.229, 19.15], [9.845, 6.142, 24.956], [9.848, 9.956, 23.43], [9.848, 0.89, 24.957], [1.096, 5.822, 23.14], [4.712, 8.114, 20.947], [6.831, 8.276, 16.914], [1.395, 4.458, 15.475], [8.034, 10.003, 16.75], [2.848, 3.336, 24.907], [1.097, 2.041, 24.534], [2.383, 5.134, 17.657], [3.445, 5.478, 14.025], [3.209, 2.682, 14.713], [8.665, 6.74, 15.133], [5.894, 9.795, 11.799], [2.248, 6.899, 18.028], [1.929, 9.737, 14.572], [5.066, 1.575, 14.981], [8.406, 6.828, 16.809], [7.183, 5.468, 17.007], [2.47, 4.093, 13.899], [1.14, 6.36, 19.488], [6.056, 0.201, 17.506], [7.809, 9.526, 14.767], [1.221, 1.213, 20.036], [9.43, 8.604, 16.962], [3.068, 10.169, 17.423], [10.233, 0.368, 18.2], [4.742, 9.372, 19.308], [9.891, 5.821, 17.416], [9.86, 3.165, 16.46], [9.52, 0.551, 19.802], [3.986, 7.36, 17.948], [8.058, 9.768, 19.308], [8.47, 9.072, 11.759], [1.005, 3.776, 17.123], [7.82, 1.728, 16.535], [7.157, 9.225, 13.092], [0.943, 9.735, 16.465]]}, "structure_after_r2SCAN": {"cell_angstrom": [10.5, 10.5, 30.0], "elements": "O Si Si O O Si Si O O Si O O Si O O O O O Si O O O O O O O O O Si O O Si O O O Si Si O O O Si O O O Si O O Si O O Si Si Si O Si O O O O Si O O Si Si Si O Si Si O O O O Hf Hf O Hf Hf O O O Hf Hf O O O O O O O O O O Hf O O O Hf Hf Hf O O O O O O Hf O Hf O O O O O O O O O Hf Hf Hf O O O Hf O O O Hf O O Hf Hf Hf O O Hf O O Hf O O Hf O Hf O O O O O W O Y W O W O O O O O O O O O O W O O O W O W Y", "tags": "10001011111010010011000010101010111011110000100001011100011010100010011012111211221212221212222112122111222112121122222121111112121121222211112211111111111111111111111111111", "positions_angstrom": [[10.198, 10.386, 9.942], [2.773, 7.508, 5.924], [5.548, 6.995, 6.729], [3.584, 1.217, 7.67], [2.656, 2.022, 9.972], [3.217, 6.475, 8.435], [0.157, 4.556, 11.524], [3.14, 3.455, 12.183], [3.836, 10.243, 10.014], [4.025, 9.61, 11.495], [8.183, 2.444, 9.244], [2.497, 7.604, 7.524], [3.016, 9.084, 13.62], [8.548, 8.969, 5.767], [0.393, 4.509, 6.503], [8.559, 1.997, 14.137], [6.854, 7.806, 7.24], [10.115, 5.268, 8.866], [3.85, 1.214, 9.27], [3.206, 8.327, 12.135], [9.142, 8.653, 8.337], [6.147, 5.694, 5.967], [2.276, 0.732, 5.537], [8.913, 0.657, 7.304], [1.278, 4.058, 10.437], [10.33, 0.14, 5.159], [4.202, 8.885, 14.77], [8.212, 4.478, 7.21], [8.756, 10.231, 10.683], [4.796, 1.503, 5.387], [9.217, 3.955, 11.168], [2.027, 4.667, 6.457], [2.409, 6.478, 9.843], [8.842, 0.751, 11.91], [5.217, 2.049, 9.616], [0.05, 9.358, 8.757], [5.387, 3.675, 9.386], [6.51, 0.542, 13.282], [3.62, 0.023, 12.825], [0.14, 6.16, 11.244], [6.69, 4.342, 6.668], [7.545, 0.778, 5.043], [4.416, 7.71, 5.772], [2.776, 3.269, 6.047], [7.72, 1.489, 12.837], [5.593, 3.934, 7.81], [2.401, 5.958, 5.489], [9.656, 5.201, 7.319], [9.346, 6.672, 6.708], [7.156, 2.638, 11.864], [8.824, 0.057, 5.772], [2.765, 3.498, 10.631], [8.824, 1.176, 15.499], [0.635, 8.034, 9.46], [1.202, 10.078, 5.864], [2.55, 5.073, 7.945], [4.798, 6.534, 8.089], [0.706, 4.156, 12.956], [4.007, 4.301, 9.929], [6.364, 1.635, 5.8], [6.679, 4.333, 10.101], [6.475, 1.238, 7.382], [7.868, 3.345, 10.594], [3.366, 1.736, 6.154], [7.773, 1.135, 8.366], [0.888, 9.844, 7.455], [0.719, 6.448, 9.758], [8.456, 7.984, 7.032], [6.737, 3.186, 5.555], [6.636, 6.908, 12.637], [7.599, 0.027, 9.568], [1.851, 8.677, 5.271], [2.492, -0.907, 19.125], [4.314, 1.028, 24.236], [6.048, 0.92, 20.886], [7.627, 2.243, 20.525], [9.37, 4.742, 19.224], [2.563, -0.12, 24.661], [9.369, 0.974, 20.777], [6.049, 8.72, 20.989], [2.561, 8.945, 23.133], [6.066, 8.944, 23.132], [9.604, 8.788, 20.803], [4.314, 2.281, 22.655], [2.502, 8.612, 20.96], [6.066, 7.571, 24.602], [9.564, 7.57, 24.613], [7.825, 7.533, 22.65], [1.409, 7.744, 18.75], [2.562, 5.132, 24.662], [2.788, 6.012, 20.739], [4.314, -0.444, 22.846], [9.561, 3.69, 23.138], [7.813, 4.809, 22.842], [6.065, -0.121, 24.66], [3.917, 0.397, 19.641], [7.75, 7.213, 20.422], [4.313, 6.278, 24.233], [4.48, 2.248, 20.469], [0.806, 7.532, 22.65], [7.816, 2.283, 22.653], [7.706, 0.671, 19.039], [6.063, 6.177, 20.579], [1.21, 6.686, 16.231], [0.813, -0.44, 22.844], [2.56, 3.692, 23.14], [4.312, 4.806, 22.847], [0.7, 2.133, 20.546], [5.321, 2.427, 18.664], [6.065, 2.32, 24.608], [0.27, 2.977, 18.751], [7.816, -0.441, 22.841], [9.572, 3.462, 20.992], [8.057, 6.19, 18.726], [0.813, 2.281, 22.657], [2.56, 7.572, 24.601], [6.064, 5.131, 24.66], [7.816, 1.026, 24.235], [6.064, 3.693, 23.137], [5.856, -0.464, 19.426], [4.315, 7.531, 22.65], [9.387, -0.326, 15.382], [2.545, 2.912, 20.839], [4.53, 8.242, 16.801], [9.537, 6.184, 20.786], [6.045, 3.447, 21.067], [5.368, 2.55, 15.759], [7.815, 6.278, 24.233], [1.813, 1.417, 16.992], [9.559, 2.318, 24.611], [6.562, 2.765, 17.214], [1.036, 6.926, 20.633], [0.81, 6.28, 24.234], [7.963, 3.314, 18.871], [9.56, 5.127, 24.662], [9.564, 8.94, 23.135], [9.564, -0.125, 24.662], [0.811, 4.807, 22.846], [4.409, 7.154, 20.63], [6.485, 7.442, 16.538], [0.976, 3.411, 15.238], [7.647, 9.162, 16.418], [2.564, 2.321, 24.612], [0.813, 1.026, 24.239], [2.096, 4.249, 17.336], [3.201, 4.904, 14.549], [3.032, 2.07, 14.405], [8.388, 5.862, 14.82], [5.601, 9.196, 11.594], [1.913, 6.043, 17.689], [1.581, 9.1, 14.242], [4.854, 0.868, 14.743], [8.131, 5.975, 16.496], [6.853, 4.69, 16.743], [2.329, 3.614, 13.881], [0.828, 5.453, 19.151], [5.709, -0.683, 17.217], [7.318, 8.85, 14.381], [0.976, 0.278, 19.778], [9.057, 7.772, 16.613], [2.718, 9.238, 17.118], [9.998, -0.571, 17.934], [4.441, 8.427, 18.976], [9.585, 4.966, 17.113], [9.641, 2.125, 16.504], [9.24, -0.412, 19.516], [3.652, 6.463, 17.613], [7.77, 8.834, 19.023], [8.391, 8.795, 11.442], [0.826, 2.809, 16.935], [7.434, 0.917, 16.31], [6.974, 8.561, 12.644], [0.587, 8.87, 16.121]]}, "run_times": ["melt and quench of 2 cells with the learned potential PET-MAD, 64 runs (173 atoms): 2,105 to 6,368 s each on 4 vCPUs (AMD EPYC, Intel Xeon).", "r²SCAN relaxation, 128 runs (173 atoms): 142 to 796 s each on 16 vCPUs (AMD EPYC, Intel Xeon).", "HSE06 single point, 4 runs (173 atoms): 520 to 941 s each on 16 vCPUs (AMD EPYC, Intel Xeon)."]}